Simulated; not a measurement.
{"material": "amorphous Ti₃₀Nb₂₇Zr₂₄Si₁₉ oxide", "family": "optical oxide films and glasses", "design": {"base": "Nb", "second": "Ti", "second_percent": 30, "third": "Zr", "third_percent": 24, "fourth": "Si", "fourth_percent": 19}, "nominal_atomic_percent": {"Nb": 8.61, "O": 68.1, "Si": 6.06, "Ti": 9.57, "Zr": 7.66}, "method": "One cell of this glass, which learned potentials quenched from the melt and DFT then relaxed. One cell's values scatter about the glass's. Springs kept the hot anions from pairing. So fast a quench leaves more disorder than a real glass has, and the composition may really crystallise or unmix. VASP then calculated the cells in r²SCAN+rVV10 at one k-point, without spin. A learned potential proposes how the ions follow a strain or a field, and directions in which it slides are pinned. That can leave one cell's modulus a fifth too high. The moduli are Voigt's averages, an upper bound. Neighbours are counted within 1.32 times the cation's usual distance to its three nearest anions, and their means are over the cations. The mean bond length averages each kind of bond's median. The formation energy is from the elements' crystals and molecules, with no correction. The electrons' responses are plain r²SCAN's. The spectrum is of independent electrons on a finer mesh, with the empty bands raised by HSE06's shift. Tauc's line is fitted where α is 30,000 to 200,000 per cm, and no gap is given where it ends well below the cells' lowest transitions. The index is at 633 nm, from ε∞ in a finite field, with that spectrum's dispersion.", "check_against_measurements": {"summary": "Against measurements on dense films and bulk glasses of oxides and oxynitrides, this method's mean error, and its root-mean-square error in a change, were: density 1% low and 5% (45 cases); Young's modulus 18% low and 21% (29 cases); index 1% high and 3% (34 cases); dielectric constant κ 3% low and 37% (76 cases); Tauc gap 13% low and 23% (31 cases, and 1 with no value). Over amorphous materials of all sorts, they were 1% high and 2% for 50 bond lengths, and 1% high and 13% for 53 coordination numbers. No formation energy or thermal conductivity was compared.", "properties": {"density": {"bar": "met", "least_change_taken_as_resolved": "12%"}, "Young's modulus": {"bar": "missed, with an error in a change of 21% (23% among films), against a bar of 11% and 64% for predicting no change", "least_change_taken_as_resolved": "26%"}, "refractive index": {"bar": "missed, with an error in a change of 4.1% among films, against a bar of 3.5% and 19% for predicting no change", "least_change_taken_as_resolved": "7%"}, "dielectric constant κ": {"bar": "missed, with an error in a change of 37% (45% among films), against a bar of 15% and 90% for predicting no change", "least_change_taken_as_resolved": "57%"}, "Tauc gap": {"bar": "missed, with an error in a change of 23%, against a bar of 9% and 39% for predicting no change", "least_change_taken_as_resolved": "26%"}, "mean bond length": {"bar": "missed, with an error in a change of 2.7% among films, against a bar of 2% and 22% for predicting no change", "least_change_taken_as_resolved": "4%"}, "mean coordination number": {"bar": "missed, with an error in a change of 13% (15% among films), against a bar of 10% and 69% for predicting no change", "least_change_taken_as_resolved": "17%"}}}, "atoms_in_the_cell": {"Nb": 8, "O": 66, "Si": 6, "Ti": 9, "Zr": 8}, "density_g_per_cm3": 4.322, "youngs_modulus_gpa": 94.265, "mean_coordination": 5.548, "mean_bond_length_angstrom": 1.956, "formation_energy_ev_per_atom": -3.188, "static_dielectric_constant": 21.134, "refractive_index": 2.151, "tauc_gap_ev": 4.251, "bulk_modulus_gpa": 83.252, "shear_modulus_gpa": 35.944, "electronic_dielectric_constant": 4.424, "hse06_gap_between_levels_at_gamma_ev": 4.57, "failures": [], "structure_from_the_learned_potential": {"cubic_cell_side_angstrom": 10.637, "positions_angstrom": {"Nb": [[8.281, 0.323, 5.182], [1.335, 1.134, 2.449], [3.041, 5.92, 7.861], [1.185, 6.612, 4.696], [2.725, 5.547, 1.802], [6.922, 2.863, 3.569], [5.157, 9.832, 1.58], [7.702, 3.348, 6.722]], "O": [[8.126, 2.805, 8.493], [1.533, 1.965, 4.23], [3.077, 3.467, 5.901], [7.932, 6.828, 1.979], [1.04, 0.74, 8.792], [7.587, 5.109, 9.891], [6.06, 3.178, 10.488], [7.062, 0.825, 3.615], [5.001, 9.981, 6.795], [0.581, 8.847, 7.624], [3.154, 5.241, 3.688], [8.549, 0.817, 10.609], [6.329, 3.527, 5.224], [2.92, 7.145, 0.862], [2.949, 2.118, 2.209], [7.289, 9.785, 1.426], [10.36, 7.787, 4.849], [10.359, 7.585, 0.721], [4.107, 4.59, 1.144], [8.616, 2.459, 4.877], [9.321, 4.153, 6.447], [5.206, 0.982, 1.242], [4.266, 5.725, 6.347], [4.272, 1.017, 4.829], [4.533, 5.483, 9.105], [9.416, 4.609, 0.908], [5.428, 8.781, 10.577], [8.046, 6.545, 4.602], [3.327, 9.5, 1.214], [7.055, 5.201, 7.504], [9.79, 6.453, 9.161], [5.614, 3.12, 7.759], [6.797, 8.26, 7.996], [1.758, 10.07, 3.121], [7.666, 4.517, 3.048], [8.032, 9.091, 5.273], [0.829, 2.45, 6.742], [6.348, 0.346, 9.098], [4.975, 9.346, 3.343], [2.96, 7.719, 4.62], [0.447, 4.916, 4.41], [10.401, 10.485, 1.457], [5.206, 3.032, 2.865], [7.093, 1.238, 6.489], [1.621, 0.965, 0.397], [2.222, 4.248, 8.216], [1.7, 6.307, 6.465], [7.971, 2.305, 1.841], [3.436, 2.355, 10.195], [9.57, 9.532, 9.476], [4.154, 7.869, 8.009], [2.151, 10.237, 5.961], [9.838, 0.353, 6.252], [7.81, 7.568, 10.076], [9.468, 0.32, 3.618], [8.931, 7.222, 6.938], [1.401, 9.095, 10.269], [2.032, 7.027, 9.043], [3.099, 1.749, 7.906], [3.549, 10.48, 9.294], [0.005, 2.685, 2.422], [5.318, 7.96, 5.617], [5.706, 6.273, 3.46], [1.376, 4.486, 1.026], [1.309, 6.928, 2.748], [10.305, 2.575, 10.478]], "Si": [[5.437, 8.427, 7.173], [2.539, 1.112, 9.546], [7.297, 6.082, 3.254], [0.038, 3.596, 1.07], [2.286, 2.98, 7.197], [8.823, 7.672, 5.417]], "Ti": [[8.43, 0.513, 2.066], [0.81, 10.552, 7.038], [5.963, 4.448, 8.989], [4.402, 6.494, 4.746], [8.931, 6.489, 0.485], [10.411, 0.428, 10.3], [0.246, 8.005, 9.192], [4.543, 2.714, 0.898], [8.032, 6.605, 8.387]], "Zr": [[3.443, 8.533, 9.891], [10.545, 3.118, 5.054], [3.867, 9.681, 5.018], [3.557, 2.673, 4.176], [8.188, 3.109, 10.476], [5.262, 1.135, 7.771], [1.35, 8.637, 1.644], [7.476, 9.596, 9.964]]}}, "structure_relaxed_by_dft": {"cubic_cell_side_angstrom": 10.632, "positions_angstrom": {"Nb": [[8.27, 0.33, 5.175], [1.321, 1.131, 2.47], [3.043, 5.911, 7.863], [1.183, 6.599, 4.693], [2.745, 5.544, 1.805], [6.932, 2.869, 3.578], [5.177, 9.818, 1.584], [7.676, 3.367, 6.716]], "O": [[8.116, 2.817, 8.48], [1.522, 1.962, 4.239], [3.061, 3.471, 5.9], [7.936, 6.838, 1.981], [1.036, 0.735, 8.795], [7.573, 5.108, 9.889], [6.06, 3.173, 10.491], [7.063, 0.821, 3.605], [4.994, 9.961, 6.781], [0.55, 8.856, 7.612], [3.15, 5.215, 3.697], [8.537, 0.825, 10.595], [6.305, 3.569, 5.218], [2.947, 7.141, 0.861], [2.941, 2.117, 2.214], [7.303, 9.785, 1.422], [10.348, 7.774, 4.832], [10.373, 7.583, 0.723], [4.119, 4.573, 1.154], [8.59, 2.464, 4.873], [9.307, 4.173, 6.44], [5.212, 0.978, 1.241], [4.267, 5.71, 6.36], [4.257, 1.029, 4.856], [4.523, 5.49, 9.126], [9.415, 4.609, 0.896], [5.442, 8.774, 10.572], [8.016, 6.546, 4.609], [3.343, 9.501, 1.212], [7.038, 5.207, 7.502], [9.784, 6.442, 9.175], [5.601, 3.125, 7.76], [6.8, 8.264, 7.995], [1.772, 10.059, 3.131], [7.669, 4.519, 3.042], [8.043, 9.094, 5.276], [0.817, 2.451, 6.755], [6.341, 0.351, 9.07], [4.973, 9.329, 3.344], [2.976, 7.698, 4.607], [0.449, 4.904, 4.408], [10.39, 10.485, 1.467], [5.211, 3.018, 2.868], [7.067, 1.255, 6.462], [1.624, 0.939, 0.412], [2.226, 4.24, 8.227], [1.704, 6.315, 6.457], [7.966, 2.307, 1.841], [3.437, 2.35, 10.185], [9.579, 9.537, 9.487], [4.153, 7.855, 7.999], [2.138, 10.226, 5.956], [9.828, 0.396, 6.255], [7.82, 7.571, 10.078], [9.484, 0.364, 3.628], [8.933, 7.212, 6.944], [1.411, 9.084, 10.26], [2.019, 7.023, 9.031], [3.091, 1.738, 7.898], [3.548, 10.463, 9.285], [0.008, 2.688, 2.407], [5.333, 7.931, 5.608], [5.691, 6.267, 3.425], [1.387, 4.494, 1.026], [1.331, 6.921, 2.745], [10.308, 2.569, 10.47]], "Si": [[5.44, 8.411, 7.161], [2.538, 1.098, 9.553], [7.29, 6.086, 3.246], [0.048, 3.601, 1.058], [2.281, 2.976, 7.199], [8.817, 7.662, 5.421]], "Ti": [[8.441, 0.521, 2.056], [0.797, 10.556, 7.03], [5.947, 4.447, 8.991], [4.411, 6.471, 4.748], [8.946, 6.496, 0.492], [10.41, 0.43, 10.299], [0.263, 7.989, 9.179], [4.542, 2.699, 0.904], [8.03, 6.6, 8.396]], "Zr": [[3.461, 8.522, 9.892], [10.524, 3.117, 5.075], [3.854, 9.673, 5.004], [3.553, 2.689, 4.17], [8.179, 3.11, 10.471], [5.243, 1.13, 7.739], [1.367, 8.636, 1.647], [7.474, 9.599, 9.939]]}}, "run_times": ["melt and quench on the learned potential PET-MAD-S 1.6 (with VASP's single points, to correct its pressure), 6 runs (97 to 104 atoms): 5,462 to 17,309 s each on 4 vCPUs (AMD EPYC).", "r²SCAN+rVV10 relaxation in VASP, 6 runs (97 to 104 atoms): 534 to 2,721 s each on 16 vCPUs (AMD EPYC).", "r²SCAN response to a field in VASP, 4 runs (97 to 101 atoms): 1,166 to 2,088 s each on 16 vCPUs (AMD EPYC, Intel Xeon).", "r²SCAN+rVV10 force constants in VASP, 4 runs (97 to 101 atoms): 811 to 1,430 s each on 16 vCPUs (AMD EPYC, Intel Xeon).", "r²SCAN+rVV10 elastic constants in VASP, 6 runs (97 to 104 atoms): 1,027 to 1,699 s each on 16 vCPUs (AMD EPYC, Intel Xeon).", "HSE06 levels in VASP, 4 runs (97 to 101 atoms): 154 to 301 s each on 16 vCPUs (AMD EPYC, Intel Xeon).", "r²SCAN optical spectrum in VASP, 4 runs (97 to 101 atoms): 582 to 1,191 s each on 16 vCPUs (AMD EPYC).", "r²SCAN response to a field in VASP (again, by damped steps, as the Born charges had missed their sum rule) (101 atoms): 4,948 s on 16 vCPUs (AMD EPYC)."]}